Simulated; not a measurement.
{"formula": "SrGa2O4", "space_group": "P2_1/c", "property": "point defect", "of": {"defect": "F on O's site", "site": ["O", "4e", 0.2261, 0.7495, 0.2926]}, "method": {"name": "r²SCAN supercell at one k-point, searched from several starting structures in PBEsol, corrected for its size, and set against HSE06's band edges", "program": "VASP 6.6.1, with our DFT code for the band edges and the permittivity, and pydefect 0.10.1 for the correction", "known_error": "Twenty donors' levels were 0.15 eV from measured ones on average, but the seven deeper than 0.1 eV were 0.4 off and the worst 1.4; formation energies were 0.5 eV off for Schottky and Frenkel pairs, nearly all in halides, and a like calculation of neutral oxygen vacancies was 0.8 eV off."}, "notes": ["The remaining notes are on the crystal's structure and ground state.", "The gap in r²SCAN is typically 20 to 30% too narrow, by our tests."], "caution": "Some of these results are doubtful; see the notes after them.", "values": {"host_band_gap_eV": 4.93, "stable_charges": [1, -1], "transition_levels": [{"charges": "+1/-1", "above_valence_band_eV": 4.45, "below_conduction_band_eV": 0.48}], "formation_energy_with_fermi_level_at_valence_band_top_eV": {"+1": -2.33, "-1": 6.57}, "formation_energy_with_fermi_level_in_mid_gap_eV": 0.13, "growth_for_these_energies": {"favours_the_defect": "most", "chemical_potentials_from_elements_at_0_K_eV": {"F": -4.67, "O": -3.38}, "in_equilibrium_with": ["solid SrF₂ from the Materials Project", "solid GaO from our own calculations"]}}, "structure": {"cell": {"a": 8.387, "b": 8.99, "c": 10.687, "beta": 93.98}, "sites": [["Sr", "4e", 0.0041, 0.2119, 0.3692], ["Sr", "4e", 0.4639, 0.7374, 0.151], ["Ga", "4e", 0.1777, 0.0559, 0.1402], ["Ga", "4e", 0.2201, 0.5645, 0.3697], ["Ga", "4e", 0.2945, 0.1078, 0.6206], ["Ga", "4e", 0.3043, 0.5948, 0.8901], ["O", "4e", 0.0212, 0.0114, 0.8203], ["O", "4e", 0.1524, 0.2439, 0.076], ["O", "4e", 0.2173, 0.5647, 0.0419], ["O", "4e", 0.2261, 0.7495, 0.2926], ["O", "4e", 0.2594, 0.5859, 0.5395], ["O", "4e", 0.2829, 0.0792, 0.2983], ["O", "4e", 0.3516, 0.0585, 0.7859], ["O", "4e", 0.4903, 0.161, 0.5669]], "relaxed_in": "r²SCAN", "starting_structure": "a calculated one from the Materials Project"}, "ground_state": {"method": "r²SCAN", "program": "our DFT code", "energy_above_hull_meV_per_atom": 0, "magnetic_order": "none"}, "notes_on_the_results": {"notes": ["Charges from +1 to −1 were calculated, in a supercell of 112 atoms whose images lie 12.3 Å apart. There, at one mean-value k-point, away from Γ, VASP relaxed 13 defect structures with PBEsol, and then, with r²SCAN, the best at each charge that the defect held. A relaxation stops, often at its first step in the second functional, once it is predicted to gain under 4 meV more in the first or 8 meV in the second, and that gain is counted. One that runs out of steps may have up to 50 meV left. The size correction (after Kumagai and Oba) uses a static permittivity of 8.4 to 11.0 by axis. Of three sites it is on the one that is lowest at a charge of +1, by 0.25 and 0.28 eV in PBEsol. Its other charges were started only there, and on another site its levels may differ. Of the eight sites that O has, only three were calculated.", "Aligned by the mean electrostatic potential, HSE06's valence-band top lies 0.77 eV below r²SCAN's, and its conduction-band bottom 0.33 eV above r²SCAN's, whose gap is 3.83 eV with the supercell's settings. Unless it is said below, a deep level stays put while those edges move, so its depth changes by that edge's shift.", "The level (+1/−1) takes more than one electron at once (negative U), and there the charge 0 lies 0.11 eV higher with its electron self-trapped (and its self-interaction taken out).", "At a charge of +1, it has 2 Ga at 1.97 to 2.16 Å and 2 Sr at 2.66 to 2.70 Å, where O had 2 Ga at 1.85 Å and 2 Sr at 2.52 to 2.59 Å. At a charge of −1, it has 2 Ga at 2.21 to 2.28 Å, 2 Sr at 2.35 Å and 3 O at 2.51 to 2.66 Å, where O had 2 Ga at 1.85 Å and 2 Sr at 2.52 to 2.59 Å (of which 1 Ga is now 2.76 Å away), and lies 1.2 Å off the site, and one O atom has moved 0.7 Å away from the defect's site.", "The following capture's numbers are only for information, and aren't settled, since one of its two states is never stable. At a charge of 0 the defect can capture a hole from the valence-band top, which frees 4.56 eV. The atoms then move, by 7.1 amu^½ Å in mass-weighted distance, and give 2.24 eV to phonons, so the emission peaks at 2.32 eV. Of that relaxation, 0.35 eV is the correction for the cell's size, mostly for the ions' polarisation beyond it. The motion and its forces are only those within the cell. By the forces that set off that motion, the phonons' mean energy is 42 meV, and so the Huang–Rhys factor is 53. That makes the band 0.72 eV wide at half its height in the cold, and 0.88 eV at 300 K. The two states' parabolas cross 0.60 eV up, which is the classical barrier to capture without light. Any error in HSE06's gap passes into these energies. This capture is at the level (+1/0), 4.56 eV above the valence-band top and 0.38 eV below the conduction-band bottom. That isn't among the levels above, since the state at a charge of 0 misses being stable by 0.11 eV where it comes nearest. In that state the electron traps itself. 44% of its orbital is on one Ga, with 32% in all on three O and 7% on one F nearby. The Ga's 3 bonds to O, of 1.81 Å, lengthen by 0.07 Å, and its bond to F, of 1.97 Å, lengthens by 0.53 Å. The Ga moves 0.28 Å relative to those neighbours.", "With the Fermi level at the valence-band top, the formation energy is 2.22 eV at a charge of 0. By these runs that charge is never stable.", "F₂ and O₂ are taken as no richer than at 1000 K and 1 bar, and all else is at 0 K. With the Fermi level less than 2.33 eV above the valence-band top its energy is below zero, so it would form until it had pushed the Fermi level back.", "Only the nearest neighbours are listed, so longer bonds may be left out. HSE06 often makes so wide a gap too narrow, by a few tenths of an eV or, in the widest, by over 2 eV, so levels may lie further from one edge or both than is given, and one just inside the true gap may be missed. The edges' error also passes into the formation energies of charged states, and of those with a shallow or localised carrier."]}, "run_times": {"this_property": ["Our DFT code, r²SCAN single point (56 atoms, 12 k-points): 14 s on 16 vCPUs (AMD EPYC).", "Our DFT code, HSE06 single point (56 atoms, 8 k-points): 3.0 min on 32 vCPUs (AMD EPYC).", "Our DFT code, r²SCAN single point with band energies (56 atoms, 30 k-points, bands at 4 k-points): 21 s on 16 vCPUs (AMD EPYC).", "Our DFT code, r²SCAN DFPT Γ-point phonons, permittivity and Born charges with their ground state (56 atoms, 12 k-points, further k-points of its own for the field's response): 7.0 min on 16 vCPUs (AMD EPYC).", "pydefect, finite-size charge corrections, 18 runs: 2 to 5 s each on 4 vCPUs, summing to 48 s.", "Its runs, timed or not, include those on the perfect crystal, and any on an element, but not those behind its hull of competing phases."]}}